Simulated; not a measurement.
{"series": "decomposition of an adsorbed fragment, as the reaction changes (crystal: GaP; face: (110); cover of the other sites: none; site: two bonded surface atoms; other atom's group: H)", "what_changes": "the reaction", "about": "These values are gathered from the members' own records, and the series may have further members that aren't given here. A pair of members is compared in the methods that have both. The methods disagree on it if two put it in opposite orders, each by more than any stated margin, and it's otherwise too close to tell if one is within that margin. Signs are counted likewise. A percentage is null where the mean size is within the margin. Agreement between methods doesn't show that they're right.", "quantities": [{"quantity": "the barrier from the lowest earlier minimum on the surface to the saddle, in eV", "methods_and_checks": ["Plane-wave PAW DFT on slabs in VASP 6.6.1, with no zero-point terms. A learned potential proposed the structures, r²SCAN+rVV10 converged them, and any other method is a single point on those. This sort of step missed our check against measurements. Against a barrier that we estimated from the measured lifetime of SiH₃ on Si(001) and an assumed prefactor, with zero-point terms added and the lowest of our mechanisms, r²SCAN+rVV10 was 0.34 eV too low (36% of its size). On the same structures the error was 0.34 eV (37%) in HSE06-D3(BJ), 0.53 eV (56%) in rev-vdW-DF2, 0.40 eV (43%) in RPBE. These checks, and any counts of repeated searches, are from calculations in our DFT code, another code. On our DFT code's structures for 81 cases, VASP's barriers and energies differed from that code's by a mean 0.016 eV in r²SCAN+rVV10 (1.4% of their mean size), by 0.009 eV or less in HSE06-D3(BJ) and RPBE (under 1%), and by 0.031 eV in rev-vdW-DF2 (3%). In the 38 quickest of 64 cases that were repeated whole, r²SCAN+rVV10's values differed by a median 0.013 eV (1%). But three of those searches ended with another path or site, and had values up to fourfold, or 1.5 eV, apart. RPBE has no dispersion term, so can put a state that dispersion binds, as it does a large adsorbed molecule, far too high. The methods' agreement is therefore also counted without it."], "members": [{"member": "AsH₂* → AsH* + H*, at two bonded surface atoms (Ga–AsH₂ and P–H)", "note": "Its own record lists a doubt. Its saddle is very loose, or another motion's.", "r²SCAN+rVV10": 1.49, "HSE06-D3(BJ)": 1.54, "rev-vdW-DF2": 1.35, "RPBE": 1.47}, {"member": "CH₃* → CH₂* + H*, at two bonded surface atoms (Ga–CH₃ and P–H)", "r²SCAN+rVV10": 3.03, "HSE06-D3(BJ)": 3.12, "rev-vdW-DF2": 2.8, "RPBE": 2.92}, {"member": "PH₂* → PH* + H*, at two bonded surface atoms (Ga–PH₂ and P–H)", "r²SCAN+rVV10": 1.75, "HSE06-D3(BJ)": 1.79, "rev-vdW-DF2": 1.55, "RPBE": 1.69}, {"member": "SH* → S* + H*, at two bonded surface atoms (Ga–SH and P–H)", "r²SCAN+rVV10": 0.74, "HSE06-D3(BJ)": 0.78, "rev-vdW-DF2": 0.64, "RPBE": 0.75}, {"member": "SiH₃* → SiH₂* + H*, at two bonded surface atoms (Ga–SiH₃ and P–H)", "r²SCAN+rVV10": 0.85, "HSE06-D3(BJ)": 0.87, "rev-vdW-DF2": 0.76, "RPBE": 0.93}], "agreement": {"margin": 0.03, "all methods but RPBE": {"on_each_member's_sign": {"agree": 5, "disagree": 0}, "on_each_pair's_order": {"agree": 10, "disagree": 0}}, "all methods": {"on_each_member's_sign": {"agree": 5, "disagree": 0}, "on_each_pair's_order": {"agree": 10, "disagree": 0}}, "HSE06-D3(BJ) against r²SCAN+rVV10": {"on_each_member's_sign": {"agree": 5, "disagree": 0}, "on_each_pair's_order": {"agree": 10, "disagree": 0}, "mean_difference": 0.048, "mean_absolute_difference_as_percent_of_the_mean_size": 3.1, "mean_absolute_difference_in_changes_between_members_as_percent_of_their_mean_size": 2.7}, "rev-vdW-DF2 against r²SCAN+rVV10": {"on_each_member's_sign": {"agree": 5, "disagree": 0}, "on_each_pair's_order": {"agree": 10, "disagree": 0}, "mean_difference": -0.152, "mean_absolute_difference_as_percent_of_the_mean_size": 9.7, "mean_absolute_difference_in_changes_between_members_as_percent_of_their_mean_size": 6.9}, "RPBE against r²SCAN+rVV10": {"on_each_member's_sign": {"agree": 5, "disagree": 0}, "on_each_pair's_order": {"agree": 10, "disagree": 0}, "mean_difference": -0.02, "mean_absolute_difference_as_percent_of_the_mean_size": 3.6, "mean_absolute_difference_in_changes_between_members_as_percent_of_their_mean_size": 8.2}}}, {"quantity": "the largest rise on the whole way from the reactants to the products, any desorption included, in eV", "methods_and_checks": ["Plane-wave PAW DFT on slabs in VASP 6.6.1, with no zero-point terms. A learned potential proposed the structures, r²SCAN+rVV10 converged them, and any other method is a single point on those. This sort of step missed our check against measurements. Against a barrier that we estimated from the measured lifetime of SiH₃ on Si(001) and an assumed prefactor, with zero-point terms added and the lowest of our mechanisms, r²SCAN+rVV10 was 0.34 eV too low (36% of its size). On the same structures the error was 0.34 eV (37%) in HSE06-D3(BJ), 0.53 eV (56%) in rev-vdW-DF2, 0.40 eV (43%) in RPBE. These checks, and any counts of repeated searches, are from calculations in our DFT code, another code. On our DFT code's structures for 81 cases, VASP's barriers and energies differed from that code's by a mean 0.016 eV in r²SCAN+rVV10 (1.4% of their mean size), by 0.009 eV or less in HSE06-D3(BJ) and RPBE (under 1%), and by 0.031 eV in rev-vdW-DF2 (3%). In the 38 quickest of 64 cases that were repeated whole, r²SCAN+rVV10's values differed by a median 0.013 eV (1%). But three of those searches ended with another path or site, and had values up to fourfold, or 1.5 eV, apart. RPBE has no dispersion term, so can put a state that dispersion binds, as it does a large adsorbed molecule, far too high. The methods' agreement is therefore also counted without it."], "members": [{"member": "AsH₂* → AsH* + H*, at two bonded surface atoms (Ga–AsH₂ and P–H)", "note": "Its own record lists a doubt. Its saddle is very loose, or another motion's.", "r²SCAN+rVV10": 1.49, "HSE06-D3(BJ)": 1.54, "rev-vdW-DF2": 1.35, "RPBE": 1.47}, {"member": "CH₃* → CH₂* + H*, at two bonded surface atoms (Ga–CH₃ and P–H)", "r²SCAN+rVV10": 3.03, "HSE06-D3(BJ)": 3.12, "rev-vdW-DF2": 2.8, "RPBE": 2.92}, {"member": "PH₂* → PH* + H*, at two bonded surface atoms (Ga–PH₂ and P–H)", "r²SCAN+rVV10": 1.75, "HSE06-D3(BJ)": 1.79, "rev-vdW-DF2": 1.55, "RPBE": 1.69}, {"member": "SH* → S* + H*, at two bonded surface atoms (Ga–SH and P–H)", "r²SCAN+rVV10": 0.74, "HSE06-D3(BJ)": 0.78, "rev-vdW-DF2": 0.64, "RPBE": 0.75}, {"member": "SiH₃* → SiH₂* + H*, at two bonded surface atoms (Ga–SiH₃ and P–H)", "r²SCAN+rVV10": 0.85, "HSE06-D3(BJ)": 0.87, "rev-vdW-DF2": 0.76, "RPBE": 0.93}], "agreement": {"margin": 0.03, "all methods but RPBE": {"on_each_member's_sign": {"agree": 5, "disagree": 0}, "on_each_pair's_order": {"agree": 10, "disagree": 0}}, "all methods": {"on_each_member's_sign": {"agree": 5, "disagree": 0}, "on_each_pair's_order": {"agree": 10, "disagree": 0}}, "HSE06-D3(BJ) against r²SCAN+rVV10": {"on_each_member's_sign": {"agree": 5, "disagree": 0}, "on_each_pair's_order": {"agree": 10, "disagree": 0}, "mean_difference": 0.048, "mean_absolute_difference_as_percent_of_the_mean_size": 3.1, "mean_absolute_difference_in_changes_between_members_as_percent_of_their_mean_size": 2.7}, "rev-vdW-DF2 against r²SCAN+rVV10": {"on_each_member's_sign": {"agree": 5, "disagree": 0}, "on_each_pair's_order": {"agree": 10, "disagree": 0}, "mean_difference": -0.152, "mean_absolute_difference_as_percent_of_the_mean_size": 9.7, "mean_absolute_difference_in_changes_between_members_as_percent_of_their_mean_size": 6.9}, "RPBE against r²SCAN+rVV10": {"on_each_member's_sign": {"agree": 5, "disagree": 0}, "on_each_pair's_order": {"agree": 10, "disagree": 0}, "mean_difference": -0.02, "mean_absolute_difference_as_percent_of_the_mean_size": 3.6, "mean_absolute_difference_in_changes_between_members_as_percent_of_their_mean_size": 8.2}}}, {"quantity": "the reaction energy, in eV", "methods_and_checks": ["Plane-wave PAW DFT on slabs in VASP 6.6.1, with no zero-point terms. A learned potential proposed the structures, r²SCAN+rVV10 converged them, and any other method is a single point on those. This sort of step missed our check against measurements. Against a barrier that we estimated from the measured lifetime of SiH₃ on Si(001) and an assumed prefactor, with zero-point terms added and the lowest of our mechanisms, r²SCAN+rVV10 was 0.34 eV too low (36% of its size). On the same structures the error was 0.34 eV (37%) in HSE06-D3(BJ), 0.53 eV (56%) in rev-vdW-DF2, 0.40 eV (43%) in RPBE. These checks, and any counts of repeated searches, are from calculations in our DFT code, another code. On our DFT code's structures for 81 cases, VASP's barriers and energies differed from that code's by a mean 0.016 eV in r²SCAN+rVV10 (1.4% of their mean size), by 0.009 eV or less in HSE06-D3(BJ) and RPBE (under 1%), and by 0.031 eV in rev-vdW-DF2 (3%). In the 38 quickest of 64 cases that were repeated whole, r²SCAN+rVV10's values differed by a median 0.013 eV (1%). But three of those searches ended with another path or site, and had values up to fourfold, or 1.5 eV, apart. RPBE has no dispersion term, so can put a state that dispersion binds, as it does a large adsorbed molecule, far too high. The methods' agreement is therefore also counted without it."], "members": [{"member": "AsH₂* → AsH* + H*, at two bonded surface atoms (Ga–AsH₂ and P–H)", "note": "Its own record lists a doubt.", "r²SCAN+rVV10": -0.06, "HSE06-D3(BJ)": -0.06, "rev-vdW-DF2": -0.1, "RPBE": 0.02}, {"member": "CH₃* → CH₂* + H*, at two bonded surface atoms (Ga–CH₃ and P–H)", "r²SCAN+rVV10": 1.05, "HSE06-D3(BJ)": 1.08, "rev-vdW-DF2": 1.05, "RPBE": 1.18}, {"member": "PH₂* → PH* + H*, at two bonded surface atoms (Ga–PH₂ and P–H)", "r²SCAN+rVV10": 0.17, "HSE06-D3(BJ)": 0.18, "rev-vdW-DF2": 0.1, "RPBE": 0.23}, {"member": "SH* → S* + H*, at two bonded surface atoms (Ga–SH and P–H)", "r²SCAN+rVV10": 0.33, "HSE06-D3(BJ)": 0.37, "rev-vdW-DF2": 0.2, "RPBE": 0.32}, {"member": "SiH₃* → SiH₂* + H*, at two bonded surface atoms (Ga–SiH₃ and P–H)", "r²SCAN+rVV10": -0.27, "HSE06-D3(BJ)": -0.29, "rev-vdW-DF2": -0.27, "RPBE": -0.11}], "agreement": {"margin": 0.03, "all methods but RPBE": {"on_each_member's_sign": {"agree": 5, "disagree": 0}, "on_each_pair's_order": {"agree": 10, "disagree": 0}}, "all methods": {"on_each_member's_sign": {"agree": 4, "disagree": 0, "too_close_to_tell": 1}, "on_each_pair's_order": {"agree": 10, "disagree": 0}}, "HSE06-D3(BJ) against r²SCAN+rVV10": {"on_each_member's_sign": {"agree": 5, "disagree": 0}, "on_each_pair's_order": {"agree": 10, "disagree": 0}, "mean_difference": 0.012, "mean_absolute_difference_as_percent_of_the_mean_size": 5.3, "mean_absolute_difference_in_changes_between_members_as_percent_of_their_mean_size": 5.0}, "rev-vdW-DF2 against r²SCAN+rVV10": {"on_each_member's_sign": {"agree": 5, "disagree": 0}, "on_each_pair's_order": {"agree": 10, "disagree": 0}, "mean_difference": -0.048, "mean_absolute_difference_as_percent_of_the_mean_size": 12.8, "mean_absolute_difference_in_changes_between_members_as_percent_of_their_mean_size": 10.9}, "RPBE against r²SCAN+rVV10": {"on_each_member's_sign": {"agree": 4, "disagree": 0, "too_close_to_tell": 1}, "on_each_pair's_order": {"agree": 10, "disagree": 0}, "mean_difference": 0.084, "mean_absolute_difference_as_percent_of_the_mean_size": 23.4, "mean_absolute_difference_in_changes_between_members_as_percent_of_their_mean_size": 13.5}}}]}